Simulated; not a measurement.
{"title": "Nb dissolved in ZrC", "series": ["Guests in ZrC, between the sites", "Guests in ZrC, on the Zr site", "Nb in conducting carbides, between the sites", "Nb in conducting carbides, on a metal's site"], "method": "Plane-wave PAW DFT in our DFT code, in a neutral periodic cell of the ideal crystal, of fixed size, at 0 K, with no zero-point energy or spin–orbit coupling. The learned potential PET-OMat-S 1.0 proposed starting structures, and gives none of the values. r²SCAN relaxed them with quicker settings: a 2×2×2 k-mesh, a smearing of 0.2 eV, coarser grids, larger cores for a host's late metals, and plane waves that fade out around 390 eV. r²SCAN's energies are single points at those structures, on a 5×5×5 mesh (interpolated from a coarser one) with that cutoff at 390 eV and a search for lower electronic and magnetic states, and are extrapolated from a smearing of 0.1 eV to none. PBEsol, RPBE and optB86b-vdW gave single points on the coarse mesh, with spin only where r²SCAN has moments and with those structures stretched to each one's own lattice, and take r²SCAN's correction for the mesh.", "definitions": "A solution energy is that of putting one guest atom in the crystal, and is positive where that costs energy. The guest comes from body-centred cubic Nb. A removed host atom goes to a reservoir at either of two limits. Each is where the host meets that pure element (hexagonal close-packed Zr; diamond) or, if that comes first, where the other element's vacancies cost nothing. Each method has its own limits, which are named as in r²SCAN. These are outer bounds, which ignore antisites, the host's other compounds and any that the guest would form. A relaxation volume is by how much the defect would swell a free crystal, from the cell's pressure. The strain energy is roughly what that swelling would take off the solution energy, and hasn't been taken off. A route's highest saddle includes the making of any vacancy, and so is its activation energy in equilibrium, along its easiest direction. Routes and sites that aren't listed aren't compared, and may be lower.", "known_errors": "These solution energies haven't been checked against measurements. Interstitials' barriers in compounds haven't been checked against measurements. In compounds, activation energies were on average 51% off the measured ones, and 9 of 10 were too high. That misses our mark for the values. In tests, a final mesh 1.6 times as dense moved 9 solution energies by 0.03 eV on average (0.9% of their size, and 0.06 eV at most). Cells of twice the size moved 15 solution energies by 0.05 eV on average (1.4% of their size, and 0.19 eV at most). VASP in our DFT code's place moved 9 solution energies by 0.01 eV on average (0.3% of their size, and 0.03 eV at most).", "doubts": ["Some of these results are doubtful; see the notes after them."], "host": {"name": "ZrC", "structure": "rock salt", "space_group": "Fm-3m (225)", "r²SCAN lattice constants, Å": [4.712, 4.712, 4.712], "r²SCAN bulk modulus, GPa": 230, "supercell": "128 sites, at least 13.33 Å from their images", "formation energy, eV per atom": {"r²SCAN": -1.06, "PBEsol": -0.93, "RPBE": -0.92, "optB86b-vdW": -0.99}, "r²SCAN mean Bader charges, e": {"Zr": 2.0, "C": -2.0}, "r²SCAN chemical potentials, in eV from the pure elements'": {"Zr-rich (where C vacancies cost nothing)": {"Zr": -0.98, "C": -1.14}, "C-rich": {"Zr": -2.13, "C": 0.0}}}, "sites": {"on the Zr site": {"solution energy, eV": {"against pure Zr": {"r²SCAN": 0.49, "PBEsol": 0.4, "RPBE": 0.43, "optB86b-vdW": 0.47}, "Zr-rich (where C vacancies cost nothing)": {"r²SCAN": -0.49, "PBEsol": -0.5, "RPBE": -0.54, "optB86b-vdW": -0.32}, "C-rich": {"r²SCAN": -1.64, "PBEsol": -1.47, "RPBE": -1.41, "optB86b-vdW": -1.51}}, "agreement": "r²SCAN, PBEsol, RPBE and optB86b-vdW put its value against pure Zr from 0.40 to 0.49 eV, a spread of 18% of r²SCAN's value.", "in r²SCAN": {"guest's nearest atoms' distances, Å": {"C": [2.3, 2.3, 2.3, 2.3, 2.3, 2.3]}, "guest's Bader charge, e": 1.91, "guest's Bader volume, Å³": 11.7, "guest's moment, μB": 0.0, "relaxation volume, Å³": -4.3, "those distances in the perfect crystal, Å": {"C": [2.36, 2.36, 2.36, 2.36, 2.36, 2.36]}, "guest's distance from the site, Å": 0.0, "largest move of a host atom, Å": 0.06, "strain energy of the fixed cell, eV": 0.01, "atoms around the guest (x y z from it, Å)": "C 0.00 -2.30 0.00; C -2.30 0.00 0.00; C 0.00 0.00 2.30; C 0.00 0.00 -2.30; C 2.30 0.00 0.00; C 0.00 2.30 0.00; Zr -2.35 -2.35 0.00; Zr 0.00 -2.35 -2.35; Zr -2.35 0.00 2.35; Zr -2.35 0.00 -2.35; Zr 0.00 -2.35 2.35; Zr 2.35 -2.35 0.00; Zr -2.35 2.35 0.00; Zr 2.35 0.00 2.35; Zr 0.00 2.35 2.35; Zr 0.00 2.35 -2.35; Zr 2.35 0.00 -2.35; Zr 2.35 2.35 0.00"}}, "added, as an interstitial": {"solution energy, eV": {"r²SCAN": 8.17, "PBEsol": 8.62, "RPBE": 8.2, "optB86b-vdW": 8.52}, "agreement": "r²SCAN, PBEsol, RPBE and optB86b-vdW put it from 8.17 to 8.62 eV, a spread of 6% of r²SCAN's value.", "in r²SCAN": {"form": "The guest lies off the sites, 2.03 Å from the nearest.", "guest's nearest atoms' distances, Å": {"C": [2.03, 2.03, 2.04, 2.04], "Zr": [2.49, 2.49, 2.49, 2.5]}, "guest's Bader charge, e": 1.22, "guest's Bader volume, Å³": 10.7, "guest's moment, μB": 0.0, "relaxation volume, Å³": 27.4, "atoms around the guest (x y z from it, Å)": "C 1.17 -1.18 1.17; C -1.18 1.17 1.17; C 1.17 1.17 -1.18; C -1.18 -1.18 -1.18; Zr -1.44 1.43 -1.45; Zr 1.43 -1.45 -1.45; Zr -1.45 -1.45 1.43; Zr 1.44 1.44 1.44", "strain energy of the fixed cell, eV": 0.32}}}, "compared": {"Zr-rich (where C vacancies cost nothing)": {"lowest of these sites": {"r²SCAN": "Zr site", "PBEsol": "Zr site", "RPBE": "Zr site", "optB86b-vdW": "Zr site"}, "each route's highest saddle over the guest on its lowest site, eV": {"as an interstitial": {"r²SCAN": 10.3, "PBEsol": 10.41, "RPBE": 10.09, "optB86b-vdW": 10.17}, "by Zr vacancies": {"r²SCAN": 12.51, "PBEsol": 12.18, "RPBE": 11.23, "optB86b-vdW": 12.63}}, "lowest of these routes": {"r²SCAN": "as an interstitial", "PBEsol": "as an interstitial", "RPBE": "as an interstitial", "optB86b-vdW": "as an interstitial"}}, "C-rich": {"lowest of these sites": {"r²SCAN": "Zr site", "PBEsol": "Zr site", "RPBE": "Zr site", "optB86b-vdW": "Zr site"}, "each route's highest saddle over the guest on its lowest site, eV": {"as an interstitial": {"r²SCAN": 11.45, "PBEsol": 11.38, "RPBE": 10.97, "optB86b-vdW": 11.36}, "by Zr vacancies": {"r²SCAN": 11.37, "PBEsol": 11.21, "RPBE": 10.36, "optB86b-vdW": 11.45}}, "lowest of these routes": {"r²SCAN": "by Zr vacancies", "PBEsol": "by Zr vacancies", "RPBE": "by Zr vacancies", "optB86b-vdW": "as an interstitial"}}}, "notes_on_the_results": {"doubts": ["The route by Zr vacancies has doubts, which its own record lists."]}, "run_times": ["r²SCAN relaxation of the perfect supercell, in our DFT code (128 atoms): 56 s on 16 vCPUs (AMD EPYC).", "r²SCAN single points at the full cutoff, on the fine mesh with a search for lower electronic states, and on the coarse mesh, in our DFT code (128 atoms): 667 s on 16 vCPUs (AMD EPYC).", "single points in PBEsol, RPBE, optB86b-vdW, in our DFT code (128 atoms): 83 s on 8 vCPUs (AMD EPYC).", "relaxations of a reference crystal or molecule in each functional, in our DFT code, 8 runs (1 to 8 atoms): 4 to 13 s each on 8 vCPUs (AMD EPYC).", "a search for single sites' forms with the learned potential PET-OMat-S 1.0, which only proposes structures (128 atoms): 80 s on 4 vCPUs (AMD EPYC).", "r²SCAN relaxations of one site, in our DFT code (128 atoms): 202 s on 8 vCPUs (AMD EPYC 9755).", "r²SCAN single points at the full cutoff, on the fine mesh with a search for lower electronic states, and on the coarse mesh, in our DFT code, 5 runs (128 to 129 atoms): 26 to 42 s each on one H100.", "single points in PBEsol, RPBE, optB86b-vdW, in our DFT code, 2 runs (128 to 129 atoms): 14 to 30 s each on one H100.", "a search for forms and paths with the learned potential PET-OMat-S 1.0, which only proposes structures (129 atoms): 964 s on 8 vCPUs (AMD EPYC).", "a stretch of the search for the lowest path, which is many r²SCAN relaxations and elastic bands, in our DFT code (129 atoms): 161 s on one H100."]}